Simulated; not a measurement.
{"formula": "Pb2ZrTiO6", "space_group": "P4mm", "property": "orbital make-up of the electronic states", "method": {"name": "r²SCAN, with Löwdin's projections of the states", "program": "our DFT code", "known_error": "In our tests on 61 crystals, our DFT code and VASP agreed within 0.05 eV on a centre and 1 point on a share nine times in ten, but another choice of orbitals often changes a share by 10 to 60% of itself, and typically moves a centre by 0.1 eV, or by 0.3 for an early metal's d and 0.7 for a metal's p."}, "notes": ["Our DFT code projects the states on free atoms' orbitals, made orthogonal by Löwdin's method, and our own script averages over energy, so counts and shares are approximate.", "A shell's centre is the mean energy of the middle 80% of its filled states, over all its element's atoms, and its marks are the means around their 10% and 90% points. Its count includes its share of the bonds, so a formally empty shell has one too.", "What a shell has below the lowest energy that is counted, as in the 2s bands of N, O and F, is left out, so its count can be short.", "Energies are from the valence-band top, and states are counted down to −12 eV, or −17 for Pb 6s. A shell may have gaps between its marks, so its centre is a mean and needn't be a level. Weight in a distant band can pull a mark far out, and the centre too.", "The shares of the highest filled and the lowest empty state are means over any states that are degenerate with them. Those within 0.3 eV can differ, since a flatter band nearby can outweigh that state.", "The rest of the states lies in shells that aren't named, such as most elements' outer s, or in no orbital, as between the atoms. Most metals' empty p shells aren't projected on, so their neighbours' counts and shares take in part of that weight.", "These states are calculated without spin–orbit coupling, which would split Pb 6p.", "The remaining notes are on the crystal's structure and ground state.", "The gap in r²SCAN is typically 20 to 30% too narrow, by our tests.", "With spin–orbit coupling a gap in r²SCAN is usually too narrow, so it needn't be nearer the real one than the gap without."], "values": {"filled_shells": {"Pb 6s": {"electrons_per_atom": 1.8, "centre_eV": -5.64, "lower_mark_eV": -7.4, "upper_mark_eV": -0.9}, "Pb 6p": {"electrons_per_atom": 0.9, "centre_eV": -3.24, "lower_mark_eV": -4.5, "upper_mark_eV": -1.3}, "Zr 4d": {"electrons_per_atom": 1.8, "centre_eV": -3.53, "lower_mark_eV": -5.8, "upper_mark_eV": -1.7}, "Ti 3d": {"electrons_per_atom": 2.0, "centre_eV": -3.29, "lower_mark_eV": -4.9, "upper_mark_eV": -1.7}, "O 2p": {"electrons_per_atom": 4.9, "centre_eV": -2.5, "lower_mark_eV": -4.5, "upper_mark_eV": -1.0}}, "shares_within_0.3_eV_of_the_valence_band_top_percent": {"O 2p": 69, "Pb 6s": 24, "Pb 6p": 5, "Ti 3d": 1, "the rest": 1}, "shares_within_0.3_eV_of_the_conduction_band_bottom_percent": {"Ti 3d": 71, "Zr 4d": 17, "Pb 6p": 7, "O 2p": 3, "the rest": 1}, "shares_of_the_highest_filled_state_percent": {"O 2p": 71, "Pb 6s": 24, "Pb 6p": 4, "Ti 3d": 1, "the rest": 1}, "shares_of_the_lowest_empty_state_percent": {"Ti 3d": 72, "Zr 4d": 25, "Pb 6p": 2}}, "structure": {"cell": {"a": 5.646, "c": 4.325}, "sites": [["Pb", "2c", 0.5, 0, 0], ["Zr", "1a", 0, 0, 0.4383], ["Ti", "1b", 0.5, 0.5, 0.4484], ["O", "1a", 0, 0, 0.8945], ["O", "1b", 0.5, 0.5, 0.8512], ["O", "4d", 0.2583, 0.2583, 0.3533]], "relaxed_in": "r²SCAN", "starting_structure": "a calculated one from the Materials Project"}, "ground_state": {"method": "r²SCAN", "program": "our DFT code", "energy_above_hull_meV_per_atom": 21, "magnetic_order": "none"}, "notes_on_the_results": {"notes": ["The remaining notes are on the crystal's structure and ground state.", "The crystal's relaxation began in space group P1 with 10 atoms in the primitive cell, and ended within 0.03 Å of the higher symmetry of space group P4mm."]}, "run_times": {"this_property": ["Our DFT code, r²SCAN single point with density of states (10 atoms, 150 k-points, 1,300-point k-mesh for the density of states): 52 s on 16 vCPUs (AMD EPYC)."]}}